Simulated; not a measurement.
{"formula": "Ca2TiO4", "space_group": "I4/mmm", "property": "Seebeck coefficient against doping and temperature", "of": {"carriers": "holes"}, "method": {"name": "Boltzmann equation at a constant relaxation time, on r²SCAN's bands with spin–orbit coupling", "program": "The DFT code and BoltzTraP2 26.3.1", "known_error": "In our only tests with gaps over 1 eV in r²SCAN, on three oxides and TiCoSb, whose gaps reach 2.2 eV, it fell short of all 14 measured coefficients, typically by a third."}, "notes": ["BoltzTraP2 interpolated the bands from 217 k-points that symmetry leaves distinct, and misses further points near the edges by about 1 meV.", "Each mass is that of one parabolic band with as many holes and the same conductivity or Seebeck coefficient.", "The values without an axis are for grains of all orientations side by side.", "While one sign of carrier conducts, the coefficient depends on how the relaxation time changes with energy, and not on its length. The second set of values has scattering in proportion to the density of states, which in doped crystals missed measurements by more, nearly always falling short, and sometimes had the wrong sign.", "Doping only moves the Fermi level in the static crystal's bands, which is crude at 10²¹ per cm³. Phonon drag and polarons are left out, and whether the crystal can be so doped or so heated isn't calculated.", "The remaining notes are on the crystal's structure and ground state.", "The gap in r²SCAN is typically 20 to 30% too narrow, by our tests."], "caution": "Some of these results are doubtful; see the notes after them.", "values": {"net_doping_per_cm3": [1e+18, 1e+19, 1e+20, 1e+21], "seebeck_coefficient_microvolt_per_K": {"300 K": [629, 431, 240, 87], "600 K": [722, 524, 328, 146], "900 K": [781, 583, 386, 198]}, "seebeck_coefficient_with_scattering_by_density_of_states_microvolt_per_K": {"300 K": [574, 377, 190, 56], "600 K": [666, 468, 273, 93], "900 K": [717, 519, 321, 131]}, "seebeck_coefficient_by_axis_microvolt_per_K": {"a": {"300 K": [634, 436, 244, 83], "600 K": [724, 526, 330, 149], "900 K": [788, 590, 393, 208]}, "c": {"300 K": [625, 427, 236, 90], "600 K": [720, 522, 326, 144], "900 K": [775, 577, 379, 190]}}, "conductivity_over_relaxation_time_1e18_per_ohm_m_s": {"300 K": [0.02, 0.2, 1.9, 18], "600 K": [0.017, 0.17, 1.7, 16], "900 K": [0.014, 0.14, 1.4, 13]}, "conductivity_over_relaxation_time_by_axis_1e18_per_ohm_m_s": {"a": {"300 K": [0.013, 0.13, 1.3, 12], "600 K": [0.012, 0.12, 1.2, 11], "900 K": [0.0097, 0.097, 0.96, 8.8]}, "c": {"300 K": [0.033, 0.33, 3.2, 29], "600 K": [0.029, 0.29, 2.8, 26], "900 K": [0.023, 0.23, 2.2, 20]}}, "fermi_level_below_the_valence_band_top_eV": {"300 K": [-0.13, -0.07, 0.0, 0.11], "600 K": [-0.31, -0.19, -0.07, 0.09], "900 K": [-0.52, -0.34, -0.16, 0.04]}, "conductivity_mass_in_electron_masses": {"300 K": [1.4, 1.4, 1.5, 1.6], "600 K": [1.6, 1.6, 1.6, 1.8], "900 K": [2.0, 2.0, 2.0, 2.2]}, "seebeck_mass_in_electron_masses": {"300 K": [2.9, 2.9, 2.9, 3.1], "600 K": [2.9, 2.9, 3.0, 2.9], "900 K": [3.1, 3.1, 3.1, 3.2]}, "highest_power_factor_over_relaxation_time_1e10_W_per_m_K2_s": {"300 K": 14, "600 K": 34, "900 K": 50}, "doping_at_that_power_factor_per_cm3": {"300 K": 5e+20, "600 K": 9e+20, "900 K": 1e+21}, "seebeck_coefficient_at_that_power_factor_microvolt_per_K": {"300 K": 125, "600 K": 157, "900 K": 198}, "gap_of_these_bands_eV": 2.35}, "structure": {"cell": {"a": 3.817, "c": 11.887}, "sites": [["Ca", "4e", 0, 0, 0.3538], ["Ti", "2a", 0, 0, 0], ["O", "4c", 0, 0.5, 0], ["O", "4e", 0, 0, 0.1657]], "relaxed_in": "r²SCAN", "starting_structure": "a calculated one from the Materials Project"}, "ground_state": {"method": "r²SCAN", "program": "dft", "energy_above_hull_meV_per_atom": 43, "magnetic_order": "none"}, "notes_on_the_results": {"notes": ["The bands have a gap of 2.35 eV, against a gap of 2.35 eV without spin–orbit coupling.", "Within 0.3 eV of their top, the valence bands have maxima at the zone-boundary point k = (0.5, 0.5, 0) (2 valleys) and at Γ (one valley, shared by 2 bands, 0.29 eV lower). Here k is in the reciprocal axes of the conventional cell. Valleys with a barrier of under 15 meV between them count as one.", "The highest power factor is sought among the dopings of 10¹⁷ to 10²¹ per cm³ that give the coefficient the carriers' own sign, and leave the Fermi level within 0.5 eV of the gap. At 900 K it is still rising at one of those limits.", "The remaining notes are on the crystal's structure and ground state.", "The crystal lies 43 meV per atom above another structure of this formula, one built by analogy with a form of Ca₂GeO₄, in space group Pnma."]}, "run_times": {"this_property": ["r²SCAN+SOC single point with band energies, 3 runs (7 atoms, 100 k-points): from 6 s (bands at 68 k-points) to 8 s (bands at 129 k-points) on 16 vCPUs, summing to 21 s.", "BoltzTraP2, band interpolation and Boltzmann transport (7 atoms, 8 bands, 217 irreducible k-points): 7 s on 4 vCPUs (AMD EPYC).", "BoltzTraP2, band interpolation and search for valleys (7 atoms, 8 bands, 217 irreducible k-points): 5 s on 4 vCPUs (AMD EPYC).", "Together these used 6.4 vCPU-minutes."]}}